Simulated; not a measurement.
{"formula": "CrZrO4", "space_group": "P1", "property": "band gap and magnetic moments under pressure", "method": {"name": "r²SCAN+U (U = 1 eV on Cr), from cells of slightly less and more volume with the shape and atoms relaxed, at 0 K", "program": "dft", "known_error": "In our tests of r²SCAN on nine mostly stiff crystals without moments, the gap's dE/d ln V was on average 1.0 eV from the measured one and its dE/dP 7 meV per GPa, though a soft crystal's error per GPa can be many times that, and those tests say nothing of a magnet's slopes."}, "notes": ["The remaining notes are on the crystal's structure and ground state.", "r²SCAN+U can choose the wrong magnetic order, or give one to a crystal that really has none."], "caution": "Some of these results are doubtful; see the notes after them.", "values": {"gap_slope_with_pressure_meV_per_GPa": -0.8, "gap_slope_with_log_volume_eV": 0.17, "least_direct_gap_slope_with_log_volume_eV": 0.21, "log_moment_slope_with_log_volume": 0.46, "hydrostatic_bulk_modulus_GPa": 206}, "structure": {"cell": {"a": 4.735, "b": 4.859, "c": 11.588, "alpha": 90.51, "beta": 90.6, "gamma": 90.01}, "sites": [["Cr", "1a", 0, 0, 0], ["Cr", "1a", 0.0017, 0.5059, 0.1442], ["Cr", "1a", 0.504, 0.9711, 0.5004], ["Cr", "1a", 0.5254, 0.4897, 0.6439], ["Zr", "1a", 0.0117, 0.4672, 0.409], ["Zr", "1a", 0.0251, 0.9939, 0.7351], ["Zr", "1a", 0.494, 0.497, 0.9089], ["Zr", "1a", 0.5083, 0.0104, 0.2354], ["O", "1a", 0.2276, 0.8232, 0.8823], ["O", "1a", 0.23, 0.3301, 0.2624], ["O", "1a", 0.2363, 0.2969, 0.0241], ["O", "1a", 0.2366, 0.7991, 0.1221], ["O", "1a", 0.2834, 0.7873, 0.6213], ["O", "1a", 0.2947, 0.3198, 0.7611], ["O", "1a", 0.2914, 0.2979, 0.5211], ["O", "1a", 0.2932, 0.8263, 0.386], ["O", "1a", 0.7294, 0.6435, 0.7582], ["O", "1a", 0.7318, 0.1457, 0.3833], ["O", "1a", 0.7349, 0.1656, 0.6243], ["O", "1a", 0.743, 0.6755, 0.5219], ["O", "1a", 0.7849, 0.6753, 0.0185], ["O", "1a", 0.7852, 0.1765, 0.1236], ["O", "1a", 0.7921, 0.1467, 0.8864], ["O", "1a", 0.7907, 0.649, 0.2569]], "relaxed_in": "r²SCAN+U (U = 1 eV on Cr)", "starting_structure": "a calculated one from the Materials Project"}, "ground_state": {"method": "r²SCAN+U", "program": "dft", "energy_above_hull_meV_per_atom": 78, "band_gap_eV": 0.79, "magnetic_order": "ferromagnetic"}, "notes_on_the_results": {"notes": ["With 2% less and more volume (steps of 0.02 in ln V), and the shape and atoms relaxed, in the same magnetic order, the pressure changes by +4.28 and −3.96 GPa, which is a bulk modulus of 206 GPa. Each 1% of volume changes a by 0.37%, b by 0.32% and c by 0.31%, and the angles too.", "The r²SCAN+U gap changes by −2 meV when squeezed and by +5 meV when stretched, so dE/d ln V is 0.17 eV and dE/dP is −0.8 meV per GPa. The two sides differ, so that slope is rough.", "The least direct gap changes by −3 meV when squeezed and by +5 meV when stretched, so its dE/d ln V is 0.21 eV and its dE/dP is −1.0 meV per GPa.", "The integral of the spin density's size, which is 0.40 μB per atom, changes by −0.88% when squeezed and by +0.96% when stretched, so d ln m/d ln V is 0.46. The net moment doesn't change.", "A slope of under 1 eV in the volume is within the method's error, so even its sign is unsure.", "The remaining notes are on the crystal's structure and ground state.", "In our tests on oxides of tetravalent or pentavalent Cr, so narrow a gap in r²SCAN with a U was typically a quarter of HSE06's. So it may be several times too narrow, though the only one that we could set against measurement was too wide."]}, "run_times": {"this_property": ["r²SCAN+U relaxation in a fixed cell, 9 runs (24 atoms, 144 k-points, spin-polarised): from 69 s (1 step) to 4.5 min (7 steps) on 16 vCPUs (AMD EPYC), summing to 29 min.", "r²SCAN+U single point with band energies, 3 runs (24 atoms, 144 k-points, bands at 59 k-points, spin-polarised): 65 to 72 s each on 16 vCPUs (AMD EPYC), summing to 3.4 min.", "Together these used 8.8 vCPU-hours."]}}